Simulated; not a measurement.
{"material": "amorphous SiO₂/largely crystalline HfO₂ with an oxide layer of 50% Mo and 50% Pr", "family": "dipole layers between amorphous silica and largely crystalline hafnia", "design": {"dopant": "Pr", "codopant": "Mo", "share": 50}, "added_cations_1e14_per_cm2": {"Mo": 3.63, "Pr": 3.63}, "method": "Learned potentials made this structure. NEP89 quenched the two films, and PET-MAD relaxed them, and then, with every mass set to 25 u, melted the middle of the stack at 5000 K, held it at 3200 K for 4.5 ps, cooled it to 1400 K in 9 ps and then to 100 K, and relaxed it. r²SCAN in our DFT code at 500 eV (PAW, Γ point, dipole correction) then relaxed it for up to 12 steps, towards 0.12 eV/Å. Atoms tagged 0 stayed where the potentials put them, and those tagged 2 moved as one body. The undoped stacks' and crystalline oxides' values were calculated beforehand in our DFT code, with the same PAW files. A threshold shift is the vacuum step of a blank, which is the same stack with a layer of HfO₂, less this stack's. The learned potential is poor for open 4f shells, so it melted La in place of Pr, and only the DFT relaxation tells the two apart. There Pr is trivalent, with its 4f electrons held in the core, so their levels are left out of the gap.", "check_against_measurements": "This method missed its check: for six elements, differences between mean shifts were 0.32 V off, where 0.25 was allowed and predicting no change gives 0.44. That supports a large change's direction, and not its size. The other quantities are unchecked. No measured shift was compared for Mo. No measured shift was compared for Pr.", "limits": "There is no silicon channel, gate metal or fixed charge, and the layer was put at the interface by hand. The potentials have no explicit long-range electrostatics. PET-MAD's energies favour large dipoles more than r²SCAN's do, so it probably exaggerates differences between layers. The slab's free faces can set its gap. The melt's height is fixed by an assumed volume for each oxide, which the added thickness mostly repeats.", "note": "This is one small glass. Its step scatters from glass to glass by 0.6 to 1.2 V, depending on the layer, so only the mean of many is a prediction. A state's shares are as our DFT code divides it among the atoms, and another division would give other shares.", "caution": "Some of these results are doubtful; see the notes after them.", "zero_of_the_shifts": "The blank only adds HfO₂ to HfO₂, which should shift nothing, yet its vacuum step lies 0.26 ± 0.05 V from that of the stack with no layer, for an unknown cause. So the zero of these shifts is unsure by about that much, and those from the blank were mostly more negative than the measured ones.", "threshold_shift_of_all_cells_V": {"mean": -0.447, "standard_error": 0.077, "cells": 127, "mean_from_the_stack_with_no_layer": -0.185}, "r2SCAN": {"vacuum_step_hafnia_less_silica_eV": 0.093, "slab_gap_eV": 2.133, "highest_filled_state_shares": {"O": 0.95, "Si": 0.0, "Hf": 0.04, "Pr": 0.0, "Mo": 0.0}, "lowest_empty_state_shares": {"O": 0.35, "Si": 0.0, "Hf": 0.04, "Pr": 0.01, "Mo": 0.6}, "threshold_shift_V": -0.977, "largest_force_left_eV_per_angstrom": 0.75, "dopants": {"Mo": {"effective_coordination_number": 4.68, "oxygen_bond_angstrom": 1.834, "share_of_its_oxygens_on_Si": 0.0, "share_of_its_oxygens_on_Hf": 0.75}, "Pr": {"effective_coordination_number": 5.71, "oxygen_bond_angstrom": 2.417, "share_of_its_oxygens_on_Si": 0.13, "share_of_its_oxygens_on_Hf": 0.7}}, "Si_O_Si_bridges": 48, "oxygens_on_one_Si": 1, "O_O_bonds": 0}, "structure_from_the_learned_potentials": {"cell_angstrom": [10.5, 10.5, 30.0], "elements": "O Si O O O O Si O O O Si O O Si O O Si Si Si O O Si O O O Si Si O Si O O O Si O O Si Si O O Si O Si O Si O O O O Si Si O O Si O O Si O O Si O O O O O O O Si O O O Si O O O Hf O O O O O Hf O O Hf O O Hf O O O Hf O O O Hf O O O Hf O Hf O O O O O O O O O O O Hf O O Hf Hf Hf O O Hf O O Hf Hf Hf Hf Hf Hf Hf O O O Hf Hf Hf O O O O O O Hf O O Pr Pr O O O Mo Mo O Pr O O O O O O O O O Mo O Mo O Pr O O", "tags": "01001000101100110111010010110011010010011000100000010010000101110110111111221222111211221221211221211122211212222211212222212122211111112111121211111111111111111111111111", "positions_angstrom": [[7.891, 5.193, 6.313], [9.34, 1.793, 10.378], [6.822, 0.282, 8.043], [1.609, 0.13, 7.993], [1.862, 1.582, 10.285], [0.536, 1.276, 5.872], [8.693, 3.921, 6.977], [8.406, 7.182, 8.014], [3.502, 8.997, 12.054], [0.491, 7.145, 7.906], [8.822, 4.684, 10.088], [7.813, 1.703, 9.863], [2.058, 3.404, 5.363], [9.74, 7.282, 8.953], [9.686, 6.092, 10.102], [7.059, 8.938, 9.938], [4.563, 2.6, 8.252], [2.366, 8.005, 11.384], [3.276, 5.12, 11.483], [7.304, 5.016, 10.596], [5.439, 8.671, 7.746], [9.958, 9.356, 11.18], [3.94, 5.146, 5.224], [1.858, 6.798, 5.634], [3.017, 5.266, 9.888], [4.308, 0.776, 5.923], [6.041, 5.975, 10.95], [0.915, 8.722, 11.677], [6.03, 9.64, 8.896], [7.02, 7.79, 5.84], [6.004, 9.781, 12.178], [3.923, 1.099, 11.881], [7.302, 1.797, 8.309], [9.845, 8.732, 9.681], [4.41, 7.724, 5.478], [0.564, 7.515, 6.31], [7.099, 8.717, 11.555], [9.622, 7.086, 5.682], [4.414, 2.258, 5.174], [3.162, 2.245, 11.001], [7.05, 8.607, 17.507], [1.221, 1.483, 8.796], [6.127, 2.892, 8.349], [3.434, 6.524, 5.96], [4.877, 5.217, 11.822], [3.928, 3.719, 7.297], [5.436, 10.142, 5.566], [4.317, 1.161, 7.514], [8.194, 6.815, 6.434], [3.628, 3.622, 5.708], [8.135, 2.38, 7.025], [2.565, 6.508, 12.14], [0.884, 2.815, 6.292], [3.536, 6.479, 7.57], [10.135, 1.55, 9.001], [1.424, 10.497, 6.371], [8.848, 4.271, 8.538], [2.868, 0.084, 5.635], [5.616, 8.594, 6.129], [9.46, 3.372, 10.902], [0.703, 9.109, 6.053], [6.591, 7.204, 11.862], [2.81, 3.599, 11.869], [4.801, 10.131, 9.878], [10.112, 3.799, 6.204], [4.088, 2.679, 9.773], [3.668, 6.566, 9.148], [1.507, 2.741, 7.808], [5.236, 6.575, 9.65], [8.649, 8.863, 12.032], [4.563, 10.147, 11.491], [2.808, 7.806, 9.83], [3.493, 0.499, 21.099], [6.594, 5.981, 21.234], [10.03, 0.629, 23.296], [8.282, 10.013, 23.01], [9.61, 8.673, 20.405], [6.53, 9.691, 24.821], [8.281, 7.289, 22.817], [8.277, 2.04, 22.81], [0.764, 6.073, 16.29], [7.789, 4.038, 14.407], [8.491, 3.652, 18.883], [4.779, 8.544, 24.398], [9.998, 6.127, 20.911], [1.707, 0.007, 15.919], [1.278, 8.545, 24.402], [1.278, 4.767, 23.012], [6.342, 0.63, 21.197], [4.779, 10.014, 23.007], [8.278, 3.291, 24.396], [3.195, 3.19, 20.625], [8.28, 4.764, 23.01], [1.62, 7.94, 16.132], [6.243, 5.107, 19.456], [3.03, 1.998, 24.766], [3.034, 7.25, 24.774], [10.384, 2.726, 14.408], [6.529, 5.878, 23.301], [6.36, 0.823, 16.617], [7.654, 10.066, 15.736], [1.352, 6.175, 18.952], [4.777, 4.766, 23.011], [6.526, 7.25, 24.769], [6.528, 1.999, 24.764], [2.637, 5.851, 21.085], [8.056, 0.952, 14.227], [4.775, 7.291, 22.814], [0.137, 4.298, 17.124], [4.777, 2.04, 22.81], [10.025, 1.997, 24.769], [1.278, 10.015, 23.009], [3.028, 0.629, 23.295], [1.276, 7.293, 22.82], [5.179, 7.416, 19.374], [8.266, 10.34, 20.583], [8.28, 8.543, 24.4], [4.17, 4.456, 16.966], [3.028, 9.691, 24.822], [1.275, 2.042, 22.812], [4.778, 3.291, 24.396], [10.031, 9.69, 24.825], [10.026, 7.248, 24.778], [1.075, 7.612, 20.402], [10.028, 5.881, 23.304], [7.2, 2.332, 18.117], [1.277, 3.293, 24.398], [6.531, 0.628, 23.294], [3.028, 5.881, 23.303], [8.175, 7.221, 20.739], [7.901, 6.201, 19.016], [5.22, 1.882, 18.697], [6.183, 4.21, 17.448], [4.301, 0.823, 17.283], [4.949, 2.041, 20.709], [4.658, 9.14, 20.856], [6.528, 4.439, 24.824], [4.246, 5.116, 18.986], [7.054, 8.484, 14.868], [8.002, 0.709, 18.898], [6.339, 3.388, 20.341], [10.028, 4.438, 24.826], [9.802, 5.1, 18.853], [3.027, 4.439, 24.826], [2.841, 5.489, 15.734], [1.372, 1.373, 20.198], [3.498, 7.669, 15.052], [2.518, 3.913, 17.971], [9.713, 6.644, 17.432], [6.882, 8.764, 20.77], [0.619, 9.697, 17.085], [8.683, 2.586, 14.775], [2.841, 8.454, 20.768], [1.355, 2.417, 16.517], [2.602, 1.131, 18.218], [9.5, 9.34, 16.276], [5.01, 6.771, 16.751], [3.902, 2.574, 16.227], [8.608, 2.318, 16.523], [4.767, 9.784, 18.891], [1.13, 8.901, 18.62], [10.008, 6.172, 14.846], [4.347, 9.3, 16.514], [5.362, 8.277, 17.818], [0.101, 0.728, 17.838], [2.449, 4.635, 19.766], [9.954, 0.696, 21.2], [8.057, 6.523, 15.765], [0.8, 3.805, 19.879], [9.831, 0.506, 11.285]]}, "structure_after_r2SCAN": {"cell_angstrom": [10.5, 10.5, 30.0], "elements": "O Si O O O O Si O O O Si O O Si O O Si Si Si O O Si O O O Si Si O Si O O O Si O O Si Si O O Si O Si O Si O O O O Si Si O O Si O O Si O O Si O O O O O O O Si O O O Si O O O Hf O O O O O Hf O O Hf O O Hf O O O Hf O O O Hf O O O Hf O Hf O O O O O O O O O O O Hf O O Hf Hf Hf O O Hf O O Hf Hf Hf Hf Hf Hf Hf O O O Hf Hf Hf O O O O O O Hf O O Pr Pr O O O Mo Mo O Pr O O O O O O O O O Mo O Mo O Pr O O", "tags": "01001000101100110111010010110011010010011000100000010010000101110110111111221222111211221221211221211122211212222211212222212122211111112111121211111111111111111111111111", "positions_angstrom": [[7.891, 5.193, 6.313], [9.341, 1.808, 10.342], [6.822, 0.282, 8.043], [1.609, 0.13, 7.993], [1.83, 1.639, 10.279], [0.536, 1.276, 5.872], [8.693, 3.921, 6.977], [8.406, 7.182, 8.014], [3.508, 9.059, 11.886], [0.491, 7.145, 7.906], [8.824, 4.714, 10.087], [7.812, 1.721, 9.853], [2.058, 3.404, 5.363], [9.74, 7.282, 8.953], [9.716, 6.101, 10.092], [6.947, 8.978, 10.068], [4.563, 2.6, 8.252], [2.355, 8.071, 11.241], [3.283, 5.17, 11.483], [7.318, 5.101, 10.586], [5.439, 8.671, 7.746], [9.983, 9.382, 11.041], [3.94, 5.146, 5.224], [1.858, 6.798, 5.634], [3.019, 5.293, 9.888], [4.308, 0.776, 5.923], [6.042, 6.038, 10.942], [0.941, 8.781, 11.525], [6.03, 9.64, 8.896], [7.02, 7.79, 5.84], [5.902, 9.954, 12.146], [3.868, 1.174, 11.85], [7.302, 1.797, 8.309], [9.862, 8.782, 9.539], [4.41, 7.724, 5.478], [0.564, 7.515, 6.31], [7.087, 8.802, 11.817], [9.622, 7.086, 5.682], [4.414, 2.258, 5.174], [3.118, 2.322, 10.989], [7.477, 8.78, 16.395], [1.221, 1.483, 8.796], [6.127, 2.892, 8.349], [3.434, 6.524, 5.96], [4.887, 5.241, 11.806], [3.928, 3.719, 7.297], [5.436, 10.142, 5.566], [4.317, 1.161, 7.514], [8.194, 6.815, 6.434], [3.628, 3.622, 5.708], [8.135, 2.38, 7.025], [2.621, 6.62, 12.057], [0.884, 2.815, 6.292], [3.536, 6.479, 7.57], [10.126, 1.602, 8.948], [1.424, 10.497, 6.371], [8.848, 4.271, 8.538], [2.868, 0.084, 5.635], [5.616, 8.594, 6.129], [9.434, 3.383, 10.897], [0.703, 9.109, 6.053], [6.47, 7.254, 11.928], [2.782, 3.666, 11.87], [4.751, 10.249, 9.769], [10.112, 3.799, 6.204], [4.055, 2.733, 9.757], [3.678, 6.574, 9.134], [1.507, 2.741, 7.808], [5.24, 6.587, 9.626], [8.732, 8.829, 11.862], [4.533, 10.272, 11.371], [2.806, 7.842, 9.709], [3.805, 0.596, 20.049], [6.992, 6.007, 20.129], [10.362, 0.708, 22.226], [8.615, 10.092, 21.939], [9.967, 8.771, 19.375], [6.863, 9.77, 23.75], [8.614, 7.368, 21.747], [8.61, 2.119, 21.739], [1.086, 6.172, 15.107], [8.204, 4.3, 13.698], [8.691, 3.916, 17.81], [5.112, 8.622, 23.328], [10.341, 6.206, 19.832], [2.205, 0.127, 15.021], [1.611, 8.624, 23.331], [1.611, 4.846, 21.941], [6.638, 0.698, 20.122], [5.112, 10.093, 21.936], [8.611, 3.37, 23.325], [3.5, 3.302, 19.59], [8.613, 4.843, 21.939], [1.893, 8.052, 14.993], [6.71, 5.154, 18.34], [3.363, 2.077, 23.695], [3.367, 7.328, 23.704], [10.754, 2.783, 13.528], [6.862, 5.957, 22.23], [6.657, 0.982, 15.612], [7.988, 10.279, 14.783], [1.734, 6.262, 17.935], [5.11, 4.845, 21.94], [6.859, 7.329, 23.698], [6.861, 2.078, 23.693], [3.015, 5.943, 20.039], [8.285, 1.24, 13.276], [5.108, 7.37, 21.744], [0.424, 4.429, 16.023], [5.11, 2.119, 21.739], [10.358, 2.076, 23.698], [1.611, 10.094, 21.938], [3.362, 0.708, 22.224], [1.609, 7.372, 21.749], [5.565, 7.503, 18.303], [8.605, 10.429, 19.545], [8.613, 8.622, 23.33], [4.505, 4.477, 15.884], [3.361, 9.77, 23.751], [1.608, 2.121, 21.741], [5.11, 3.37, 23.325], [10.364, 9.768, 23.754], [10.359, 7.326, 23.707], [1.443, 7.702, 19.387], [10.361, 5.96, 22.233], [7.47, 2.416, 17.142], [1.61, 3.372, 23.327], [6.864, 0.706, 22.223], [3.361, 5.96, 22.232], [8.531, 7.314, 19.664], [8.256, 6.411, 17.866], [5.493, 1.967, 17.634], [6.506, 4.251, 16.332], [4.548, 0.893, 16.242], [5.235, 2.133, 19.646], [5.021, 9.246, 19.813], [6.861, 4.518, 23.753], [4.642, 5.161, 17.932], [7.316, 8.738, 13.747], [8.34, 0.806, 17.859], [6.693, 3.401, 19.211], [10.361, 4.517, 23.755], [10.186, 5.216, 17.772], [3.36, 4.518, 23.755], [3.238, 5.575, 14.683], [1.698, 1.561, 19.222], [3.948, 7.706, 14.088], [2.85, 4.05, 16.875], [10.16, 6.807, 16.369], [7.229, 8.841, 19.726], [1.014, 9.749, 16.042], [9.044, 2.777, 13.911], [3.203, 8.552, 19.714], [1.659, 2.485, 15.597], [2.966, 1.308, 17.285], [9.874, 9.569, 15.149], [5.542, 6.882, 15.69], [4.145, 2.61, 15.145], [9.01, 2.305, 15.615], [5.163, 9.883, 17.849], [1.494, 8.905, 17.544], [10.264, 6.281, 13.75], [4.696, 9.356, 15.537], [5.784, 8.39, 16.791], [0.507, 0.754, 16.884], [2.845, 4.768, 18.676], [10.271, 0.792, 20.148], [8.376, 6.678, 14.888], [1.147, 3.886, 18.726], [9.898, 0.514, 11.172]]}, "notes_on_the_results": {"known_limit": "Where our DFT code holds a lanthanide's 4f shell in the core, it uses pslibrary's PAW files with an added f projector. That projector was set by agreement with VASP, so a repeat in VASP isn't wholly independent. "}, "run_times": ["melt and quench of 2 cells with the learned potential PET-MAD, 64 runs (170 atoms): 4,188 to 8,327 s each on 4 vCPUs (AMD EPYC).", "r²SCAN relaxation in our DFT code, 128 runs (170 atoms): 178 to 1,289 s each on 16 vCPUs (AMD EPYC, Intel Xeon).", "HSE06 single point in our DFT code, 4 runs (170 atoms): 519 to 1,327 s each on 16 vCPUs (AMD EPYC, Intel Xeon)."]}